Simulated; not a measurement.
{"formula": "CaAg2PdF6", "space_group": "C2/m", "property": "spin–orbit splittings at the band edges", "method": {"name": "r²SCAN with spin–orbit coupling", "program": "dft", "known_error": "In our tests on 11 semiconductors with no atom heavier than tellurium, r²SCAN's split-off energies were typically 5% under the measured ones (in Carrier and Wei, arXiv:cond-mat/0403409), while its gaps are usually too narrow, and its spin splittings have had only one test against measurement (Sakano et al., arXiv:1205.3005)."}, "notes": ["The bands, and so the gap, were made self-consistent with spin–orbit coupling, with no atom moved.", "The crystal has an inversion, which with time reversal keeps every level twofold, so no band's spins are split.", "Coordinates of k are in the reciprocal axes of the conventional cell.", "The remaining notes are on the crystal's structure and ground state.", "r²SCAN puts Cu's and Ag's filled d levels too high, so such a compound's gap is typically 1 to 2 eV too narrow, and can close."], "values": {"r²SCAN_gap_without_the_coupling_eV": 1.66, "r²SCAN_gap_with_the_coupling_eV": 1.62, "valence_top_at": "zone-boundary point k = (0.5, 0.5, 0)", "conduction_bottom_at": "zone-boundary point k = (0.5, 0.5, 0)", "valence_spin_splitting_meV": 0, "valence_spin_splitting_coefficient_α_eV_Å": 0, "conduction_spin_splitting_meV": 0, "conduction_spin_splitting_coefficient_α_eV_Å": 0}, "structure": {"cell": {"a": 11.314, "b": 6.111, "c": 4.307, "beta": 101.25}, "sites": [["Ag", "4i", 0.2783, 0, 0.7938], ["Ca", "2a", 0, 0, 0], ["Pd", "2d", 0, 0.5, 0.5], ["F", "4i", 0.1857, 0, 0.2806], ["F", "8j", 0.088, 0.2749, 0.7771]], "relaxed_in": "r²SCAN", "starting_structure": "a calculated one from the Alexandria database"}, "ground_state": {"method": "r²SCAN", "program": "dft", "energy_above_hull_meV_per_atom": 72, "magnetic_order": "none"}, "notes_on_the_results": {"notes": ["Without the coupling, neither edge is a threefold level that lies clear of the other bands, so no split-off energy is given."]}, "run_times": {"this_property": ["r²SCAN+SOC single point with band energies (10 atoms, 60 k-points, with a search for the band edges over many further k-points): 15 s on 16 vCPUs (AMD EPYC)."]}}